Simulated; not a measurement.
{"formula": "DyCo4B", "space_group": "P6/mmm", "property": "phonon-limited electrical resistivity", "method": {"name": "An attempt at harmonic phonons and their coupling to each spin's electrons by linear response in PBEsol, without spin–orbit coupling", "program": "our DFT code", "known_error": "It leaves out magnons and disorder of the spins, and in our tests it gave 0.24 to 0.79 times the measured resistivities of seven magnets that are ordered at 300 K, and Fe's current a polarisation of 21%, against 77% measured in a film (arXiv:2412.20531), but no crystal in those tests has 4f moments."}, "notes": ["It's in PBEsol since we don't run r²SCAN's linear response on magnets.", "The remaining notes are on the crystal's structure and ground state.", "Dy is calculated as trivalent, with its 4f electrons held in the core, so their moment and levels are left out. Its PAW file is pslibrary's, regenerated with an added f projector that was set by agreement with VASP.", "r²SCAN puts the magnetic metals Cr, Fe and Co too low in energy beside many of their compounds, so one that has been made can seem unstable, most of all where that element is among its competing phases.", "r²SCAN can give a metal moments that are too large, or that the real one lacks, and can choose the wrong order."], "caution": "The crystal's structure or ground state is in some doubt; see the notes after the results.", "values": {"resistivity_300K_microohm_cm": null}, "structure": {"cell": {"a": 5.006, "c": 6.756}, "sites": [["Dy", "1a", 0, 0, 0], ["Dy", "1b", 0, 0, 0.5], ["Co", "2c", "1/3", "2/3", 0], ["Co", "6i", 0.5, 0, 0.2859], ["B", "2d", "1/3", "2/3", 0.5]], "relaxed_in": "r²SCAN", "starting_structure": "a calculated one from the Materials Project"}, "ground_state": {"method": "r²SCAN", "program": "our DFT code", "energy_above_hull_meV_per_atom": 47, "magnetic_order_without_4f_moments": "ferromagnetic", "kind_of_order_is_decided_in_this_method": false}, "notes_on_the_results": {"notes": ["No value is given. In PBEsol it has an imaginary harmonic phonon, of 4.0i meV at q = (0.5, 0, 0) in the reciprocal axes of the cell that is given. In this magnetic order the crystal may distort, or be held by its atoms' own motion, or the functional may be wrong. A mode this small can also come from too few k-points. In that phonon, Co has 80% of the atoms' mean square displacement and Dy 15%. That displacement is 85% in the plane of a and b and 15% along c. Of the mean square motion between Co and its nearest neighbours (Co and B), 3% is along the bonds and the rest across them. The run stops at the first phonon past about 2.5i meV, so any that it hadn't reached may be more strongly imaginary. For the linear response, the crystal was first relaxed again in PBEsol, where its volume is 3.5% smaller. The moments within its atoms' spheres are 32% below the ground state's, and its net moment is 3.35 μB per formula unit, against the ground state's 4.46.", "The remaining notes are on the crystal's structure and ground state.", "The magnetic order is undecided, since no other order was obtained on this structure.", "A distortion to a lower symmetry strains the crystal by up to 1.3% and shifts atoms by up to 0.03 Å, which is averaged out in the structure that is given."]}, "run_times": {"this_property": ["Our DFT code, PBEsol single point (12 atoms, 60 k-points, spin-polarised): 48 s on 4 vCPUs (AMD EPYC 7R43).", "Our DFT code, PBEsol relaxation (12 atoms, 240 k-points, spin-polarised, 24 steps): 18 min on 4 vCPUs (Intel Xeon 6975P-C).", "Our DFT code, PBEsol relaxation (12 atoms, 600 k-points, spin-polarised, 4 steps): 75 s on 16 vCPUs (AMD EPYC).", "Our DFT code, PBEsol DFPT electron–phonon coupling with its ground state and Boltzmann resistivity, stopped early after an imaginary phonon (12 atoms, 432 k-points, 16-point q-mesh, spin-polarised): 76 min on 60 vCPUs (Intel Xeon).", "Together these used 78 vCPU-hours."]}}